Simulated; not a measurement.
{"formula": "CuAu4Zn2Al", "space_group": "R-3m", "property": "Bader charges", "method": {"name": "r²SCAN, with Bader's analysis of the density", "program": "our DFT code", "known_error": "In our tests on over 100 crystals, our DFT code's and VASP's mean charges of an element differed by 0.01 e in the median, and by about 0.3 e at most, in perchlorates, where our DFT code's match a calculation with all the electrons."}, "notes": ["Sites are numbered by element in the order of the structure's list, and are given only where an element's atoms differ by 0.05 e or more.", "A Bader charge is not an oxidation state: in a salt it's usually smaller, and in an alloy it also counts how the atoms share the space.", "Our own script averages the atoms' charges, and gives any maximum of the density on a bond between two like atoms of a non-metal or metalloid to those atoms.", "Electrons between the atoms, as in an electride, count as an atom's unless the density has a maximum there.", "The values leave out spin–orbit coupling."], "values": {"mean_charges_e": {"Cu": 0.34, "Au": -0.88, "Zn": 0.64, "Al": 1.93}, "charges_of_unlike_sites_e": {"Au1": -1.03, "Au2": -0.73}, "mean_basin_volumes_Å3": {"Cu": 11.6, "Au": 20.8, "Zn": 11.1, "Al": 6.5}}, "structure": {"cell": {"a": 4.43, "c": 21.767}, "sites": [["Cu", "3a", 0, 0, 0], ["Au", "6c", 0, 0, 0.1268], ["Au", "6c", 0, 0, 0.3771], ["Zn", "6c", 0, 0, 0.2543], ["Al", "3b", 0, 0, 0.5]], "relaxed_in": "r²SCAN", "starting_structure": "a calculated one from the Alexandria database"}, "ground_state": {"method": "r²SCAN", "program": "our DFT code", "energy_above_hull_meV_per_atom": 23, "magnetic_order": "none"}, "run_times": {"this_property": ["Our DFT code, r²SCAN single point with Bader charges (8 atoms, 864 k-points): 37 s on 4 vCPUs (AMD EPYC)."]}}